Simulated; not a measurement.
{"formula": "Cr2CoIr", "space_group": "I4/mmm", "property": "relaxed structure and formation energy", "method": {"name": "r²SCAN", "program": "dft", "known_error": "On magnetic metals in our tests, it missed measured formation enthalpies by 0.08 eV per atom and volumes by 2% on average. Its competing phases and elements may have used any of our builds. Put on one zero, their energies agreed within 0.13 meV per atom in nine of ten, but about one magnetic run in fifty ended in another state."}, "notes": ["A learned potential took the relaxation's first steps, and DFT finished it. No distortion of lower symmetry was looked for, except any that an order of spins or orbitals brings, so the crystal may be unstable against one.", "The values with spin–orbit coupling rest on a further run, with no atom moved and the spins started along c. All the others leave it out.", "The hull is built from a list of measured and predicted phases of these elements, in the same method. Most of those were relaxed by a learned potential and then loosely by DFT, which in a few left the potential's cell as it was.", "In our tests the cohesive energies of 22 transition metals missed by 0.4 eV per atom on average, and a compound carries its elements' errors in proportion.", "The states at the Fermi level are averaged over about 0.1 eV.", "The formation energy is relative to antiferromagnetic bcc Cr, ferromagnetic fcc Co (lower in r²SCAN than its usual form) and fcc Ir.", "Our list of phases has no other structure of this formula, so none was compared.", "r²SCAN puts the magnetic metals Cr, Fe and Co too low in energy beside many of their compounds, so one that has been made can seem unstable, most of all where that element is among its competing phases. In our tests, the formation energies of CoSb, Co₂P, Zr₂Co, HfCo₂, FeGe, FeSi and Cr₃Si lay about 0.1 to 0.2 eV per atom above measured ones, but those of Pt's alloys with Cr or Fe (CrPt₃, FePt, FePt₃ and Fe₃Pt) lay about as far below.", "r²SCAN can give a metal moments that are too large, or that the real one lacks, and can choose the wrong order.", "r²SCAN's large moments on Cr made several metals' volumes over 5% too large in our tests."], "caution": "Some of these results are doubtful; see the notes after them.", "values": {"formation_energy_eV_per_atom": -0.023, "energy_above_hull_meV_per_atom": 102, "cohesive_energy_eV_per_atom": 4.73, "band_gap_eV": 0.0, "states_at_fermi_level_per_eV_per_atom": 1.0, "unenhanced_sommerfeld_coefficient_mJ_per_K2_per_mol_of_atoms": 2.36, "density_g_per_cm3": 11.5, "volume_Å3_per_atom": 12.82, "magnetic_order": "antiferromagnetic", "kind_of_order_is_decided_in_this_method": true, "net_moment_μB_per_formula_unit": 0.0, "formation_energy_with_spin_orbit_eV_per_atom": -0.025, "band_gap_with_spin_orbit_eV": 0.0, "states_at_fermi_level_with_spin_orbit_per_eV_per_atom": 1.04, "dimensions_of_bonding": 3, "is_polar": false, "nearest_neighbours_Å": {"Co–Ir": 2.58, "Cr–Cr": 2.58}, "neighbours": {"Cr": "4 Cr at 2.58 Å, 4 Co at 2.65 Å and 4 Ir at 2.65 Å [cuboctahedron]", "Co": "4 Ir at 2.58 Å and 8 Cr at 2.65 Å [cuboctahedron]", "Ir": "4 Co at 2.58 Å and 8 Cr at 2.65 Å [cuboctahedron]"}, "shortest_distances_of_other_pairs_Å": {"Co–Co": 3.65, "Ir–Ir": 3.65}, "lowest_mixture_of_other_formulas": [{"formula": "CrIr", "space_group": "Pmma", "share_of_atoms": 0.5, "formation_energy_eV_per_atom": -0.249, "structure_is_by_analogy": true}, {"formula": "Co", "share_of_atoms": 0.25}, {"formula": "Cr", "share_of_atoms": 0.25}], "energy_above_that_mixture_meV_per_atom": 102}, "structure": {"cell": {"a": 3.652, "c": 7.689}, "sites": [["Cr", "4d", 0, 0.5, 0.25], ["Co", "2a", 0, 0, 0], ["Ir", "2b", 0, 0, 0.5]], "relaxed_in": "r²SCAN", "before_relaxation": {"source": "a calculated one from the Alexandria database", "space_group": "I4/mmm", "cell": {"a": 3.636, "c": 7.299}, "sites": [["Cr", "4d", 0, 0.5, 0.25], ["Co", "2a", 0, 0, 0], ["Ir", "2b", 0, 0, 0.5]]}}, "notes_on_the_results": {"notes": ["In its magnetic order, a distortion strains the crystal by up to 2.2% and shifts atoms by up to 0.02 Å, which is averaged out in the structure that is given."]}, "run_times": {"relaxation_and_ground_state": ["The learned potential PET-OMat, first guess at the structure, which DFT may not use (4 atoms): 7 s on 4 vCPUs (AMD EPYC).", "r²SCAN single point, 2 runs (4 atoms, 200 k-points, spin-polarised): 40 to 60 s each on 4 vCPUs (AMD EPYC).", "r²SCAN relaxation, 4 runs (4 atoms, 800 k-points, spin-polarised): from 12 s (2 steps) to 23 s (5 steps) on 4 vCPUs (AMD EPYC), summing to 70 s.", "r²SCAN relaxation, 7 runs (spin-polarised): from 14 s (8 atoms, 384 k-points, 6 steps) to 29 s (4 atoms, 4,500 k-points, 6 steps) on 16 vCPUs (AMD EPYC), summing to 2.6 min.", "r²SCAN single point, 21 runs (light settings): from 6 s (4 atoms, 972 k-points) to 35 s (8 atoms, 512 k-points, spin-polarised) on 4 vCPUs (AMD EPYC), summing to 6.5 min.", "r²SCAN single point, 5 runs (8 atoms, spin-polarised): from 12 s (512 k-points, light settings) to 17 s (880 k-points) on 16 vCPUs (AMD EPYC), summing to 69 s.", "r²SCAN single point with band energies (8 atoms, 880 k-points, bands at 342 k-points, spin-polarised): 17 s on 16 vCPUs (AMD EPYC).", "r²SCAN single point with density of states (8 atoms, 160 k-points, 1,280-point k-mesh for the density of states, spin-polarised): 13 s on 16 vCPUs (AMD EPYC).", "r²SCAN+SOC single point with density of states (8 atoms, 160 k-points, 1,280-point k-mesh for the density of states): 32 s on 16 vCPUs (AMD EPYC).", "Together these used 1.9 vCPU-hours."]}}